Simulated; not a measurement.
{"material": "HfO2 with Al on 6.25% of the cation sites and compensating vacancies on 1.56% of the O sites, as a (001) film at -1% biaxial strain", "wanted": "its permittivity, stiffness and piezoelectric constants", "series": ["Fluorite oxides with 2 Al on cation sites and 1 anion vacancy, in a cell of 32 formula units, as a (001) film at -1% strain: the host changes", "HfO2 with 2 Al on cation sites and 1 anion vacancy, in a cell of 32 formula units, as a (001) film: the strain changes", "HfO2 with 2 X on cation sites and 1 anion vacancy, in a cell of 32 formula units, as a (001) film at -1% strain: the element X changes"], "method": "Plane-wave PAW DFT in our DFT code, at 0 K, in a neutral periodic cell of 32 formula units, Hf30Al2O63, with a smooth cutoff centred at 570 eV (510 in HSE06). Structures were searched with the learned potential PET-MAD, and relaxed on the forces of r²SCAN+rVV10. The cations are in one fixed quasi-random arrangement. Vacancies and guest anions are on the lowest sites that a search of each stress-free phase found. The search for the tetragonal phase leans against forms in which Hf and Zr lose their eighth bond, so such a form can lie lower. The film is a bulk cell with no surfaces, whose plane is held at this strain from the same composition's stress-free polar phase (positive is tensile). It can stretch and shear out of that plane. The other phases are clamped to that plane, each in the lowest of the orientations that fit it best. One that wasn't found may last in an orientation that fits less well. Values in r²SCAN, PBEsol and LDA are each relaxed again in that functional, on its own lattice. Gaps are between the last filled and the first empty level on four k-points that include Γ, after a search for lower electronic states, and HSE06's are on the r²SCAN+rVV10 structures. Optical permittivities and Born charges are by perturbation theory, on k-points that our DFT code refines. The ions' harmonic response, the stiffness and the Berry phases are by finite differences on the k-point (¼, ¼, ¼).", "definitions": "Permittivities are relative and at fixed strain, stiffnesses are at fixed field, and piezoelectric constants are the proper ones. All are those of one domain, with no part from moving walls, hopping defects or a change of phase. Axes 1, 2 and 3 are x, y and z, which lie along or near each cell's a, b and c. In the polar phase a is the long axis, and c points along the polarisation as counted from the fluorite structure. The tetragonal phase has a cell like the fluorite's, and its fourfold axis is that of its largest shift, which is usually a. d33f is along the normal of the film, with the plane across it clamped. A mean is a third of the trace. Stiffnesses are the slopes of the stress in the strained state, and C13 is that of σ3. The effective polar frequency is that at which one vibration with all the Born charges' strength would give the ions' part of the permittivity. The shifts are means along axis 3, for a field or a strain along it, and linearity is tested only there. Coordinations are Hoppe's effective ones.", "known_errors": ["Mean errors of r²SCAN+rVV10 against measurements at room temperature, with marks that were set beforehand: monoclinic and polar fluorites' static permittivity, 17% on 4 values (mark 25%); bulk yttria-stabilised zirconia's static permittivity, 21% on 4 values (mark 20%) and 44% on 1 change with doping, which misses; doped tetragonal and cubic films' static permittivity, 41% on 6 values (mark 25%), which misses; yttria-stabilised zirconia's optical permittivity, 9% on 1 value (mark 10%).", "For HfO2 and its alloys alone, the sizes were off by these amounts: static permittivity −31 to +145% (8 values).", "For ZrO2 and its alloys alone, the sizes were off by these amounts: static permittivity −11 to +27% (6 values); optical permittivity +9% (1 value).", "Laboratories differ by up to about half on these permittivities. Stiffnesses, piezoelectric constants, strained films and uncompensated vacancies weren't checked against measurements.", "Against denser k-meshes, in one or two doped cells, the semilocal permittivities, stiffnesses and e33 moved by 0.2% at most, and the shears' e by under 2%, but the one k-point splits tetragonal HfO2's two equal principal values by up to 6%.", "In 16 polar cells VASP, along our DFT code's patterns of shifts, differed on average by 2.9% in the ions' part of ε33, 3.7% in e33 and 0.6% in C33.", "In 3 doped hafnias, the standard deviation between two or three quasi-random arrangements was 0 to 2% in the monoclinic phase's mean static permittivity, 1 to 5% in the polar one's, 18 to 39% in the tetragonal one's and 7 to 43% in e33.", "In 5 doped zirconias, the standard deviation between two or three quasi-random arrangements was 0 to 1% in the monoclinic phase's mean static permittivity, 1 to 10% in the polar one's, 2 to 7% in the tetragonal one's and 3 to 32% in e33."], "doubts": ["Some of these results are doubtful; see the notes after them."], "phases": {"polar orthorhombic (Pca2₁)": {"mean_static_permittivity": {"r²SCAN+rVV10": 22.3, "r²SCAN": 23.0, "PBEsol": 23.2, "LDA": 22.3}, "static_permittivity_normal_to_the_film": {"r²SCAN+rVV10": 25.9, "r²SCAN": 26.9, "PBEsol": 26.3, "LDA": 25.3}, "static_permittivity_11_22_33": {"r²SCAN+rVV10": [18.9, 22.0, 25.9], "r²SCAN": [19.2, 22.8, 26.9], "PBEsol": [19.9, 23.5, 26.3], "LDA": [19.0, 22.7, 25.3]}, "mean_optical_permittivity": {"r²SCAN+rVV10": 4.64, "r²SCAN": 4.62, "PBEsol": 5.04, "LDA": 5.06}, "e33_C_per_m2": {"r²SCAN+rVV10": -1.01, "r²SCAN": -1.06, "PBEsol": -0.89, "LDA": -0.79}, "e31_C_per_m2": {"r²SCAN+rVV10": -1.23, "r²SCAN": -1.77, "PBEsol": -1.07, "LDA": -0.35}, "e32_C_per_m2": {"r²SCAN+rVV10": -1.47, "r²SCAN": -1.59, "PBEsol": -1.39, "LDA": -1.29}, "e15_C_per_m2": {"r²SCAN+rVV10": -0.19, "r²SCAN": -0.33, "PBEsol": -0.15, "LDA": 0.06}, "e24_C_per_m2": {"r²SCAN+rVV10": 0.9, "r²SCAN": 0.91, "PBEsol": 0.93, "LDA": 1.06}, "d33f_pm_per_V": {"r²SCAN+rVV10": -2.52, "r²SCAN": -2.89, "PBEsol": -2.26, "LDA": -1.82}, "C11_C22_C33_GPa": {"r²SCAN+rVV10": [385, 413, 427], "r²SCAN": [359, 406, 422], "PBEsol": [375, 394, 409], "LDA": [407, 417, 433]}, "C23_C13_C12_GPa": {"r²SCAN+rVV10": [146, 114, 165], "r²SCAN": [141, 102, 149], "PBEsol": [141, 116, 161], "LDA": [153, 134, 183]}, "C44_C55_C66_GPa": {"r²SCAN+rVV10": [76, 74, 118], "r²SCAN": [74, 65, 111], "PBEsol": [72, 71, 113], "LDA": [76, 80, 122]}, "gap_eV": {"r²SCAN+rVV10": 4.3, "r²SCAN": 4.34, "PBEsol": 3.81, "LDA": 3.81, "HSE06": 5.44}, "lattice_constants_A": {"r²SCAN+rVV10": [5.171, 4.948, 5.062], "r²SCAN": [5.191, 4.96, 5.076], "PBEsol": [5.167, 4.948, 5.062], "LDA": [5.115, 4.909, 5.02]}, "what_explains_them_in_r²SCAN+rVV10": {"angles_deg": [90.4, 90.4, 90.0], "volume_per_cation_site_A3": 32.38, "density_g_per_cm3": 10.284, "by_element": {"Al": {"coordination": 5.2, "bond_A": 1.912, "bader_charge_e": 2.6, "mean_born_charge_e": 3.36, "shift_against_O_pm_per_MV_per_cm": 1.02, "shift_against_O_pm_per_percent_of_strain": -1.88}, "Hf": {"coordination": 6.6, "bond_A": 2.118, "bader_charge_e": 2.72, "mean_born_charge_e": 5.16, "shift_against_O_pm_per_MV_per_cm": 0.87, "shift_against_O_pm_per_percent_of_strain": -0.73}, "O": {"coordination": 3.3, "bond_A": 2.102, "bader_charge_e": -1.38, "mean_born_charge_e": -2.56}}, "mean_stress_in_the_plane_GPa": -4.5, "anions'_mean_polar_shift_A": 0.253, "vacancies'_and_guest_anions'_sites": [{"what": "anion vacancy", "bonded_sites": ["Al", "Hf", "Hf"], "nearest_dopant_A": 2.1}], "effective_polar_frequency_per_cm": 298, "ions'_part_of_the_permittivity_33": {"linear": 21.2, "between fields of ±1 MV/cm": 21.3}, "with_the_ions_clamped": {"e33_C_per_m2": 0.58, "C33_GPa": 472}, "ions'_part_of_e33_C_per_m2": {"linear": -1.59, "between strains of ±0.5%": -1.59}}}, "tetragonal (P4₂/nmc)": {"orientation": "It has its fourfold axis in the film's plane.", "mean_static_permittivity": {"r²SCAN+rVV10": 26.9, "r²SCAN": 27.7, "PBEsol": 29.0, "LDA": 27.3}, "static_permittivity_normal_to_the_film": {"r²SCAN+rVV10": 31.1, "r²SCAN": 32.8, "PBEsol": 33.7, "LDA": 31.1}, "static_permittivity's_principal_values": {"r²SCAN+rVV10": [19.6, 28.8, 32.3], "r²SCAN": [20.0, 29.7, 33.4], "PBEsol": [21.0, 30.9, 35.1], "LDA": [20.2, 28.8, 33.1]}, "mean_optical_permittivity": {"r²SCAN+rVV10": 4.63, "r²SCAN": 4.6, "PBEsol": 5.02, "LDA": 5.05}, "gap_eV": {"r²SCAN+rVV10": 4.71, "r²SCAN": 4.74, "PBEsol": 4.16, "LDA": 4.12, "HSE06": 5.87}, "lattice_constants_A": {"r²SCAN+rVV10": [5.171, 4.948, 5.082], "r²SCAN": [5.191, 4.96, 5.093], "PBEsol": [5.167, 4.948, 5.081], "LDA": [5.115, 4.909, 5.039]}, "share_of_Hf_and_Zr_with_eight_bonds_of_those_that_vacancies_allow": {"r²SCAN+rVV10": 0.46, "r²SCAN": 0.46, "PBEsol": 0.46, "LDA": 0.5}, "what_explains_them_in_r²SCAN+rVV10": {"angles_deg": [89.9, 89.3, 90.0], "volume_per_cation_site_A3": 32.51, "density_g_per_cm3": 10.243, "by_element": {"Al": {"coordination": 4.0, "bond_A": 1.788, "bader_charge_e": 2.58, "mean_born_charge_e": 3.09, "shift_against_O_pm_per_MV_per_cm": 0.78}, "Hf": {"coordination": 6.6, "bond_A": 2.12, "bader_charge_e": 2.73, "mean_born_charge_e": 5.18, "shift_against_O_pm_per_MV_per_cm": 1.05}, "O": {"coordination": 3.2, "bond_A": 2.093, "bader_charge_e": -1.38, "mean_born_charge_e": -2.56}}, "mean_stress_in_the_plane_GPa": -4.7, "anions'_mean_tetragonal_shift_along_a_b_c_A": [0.3, 0.02, 0.04], "vacancies'_and_guest_anions'_sites": [{"what": "anion vacancy", "bonded_sites": ["Al", "Hf", "Hf", "Hf"], "nearest_dopant_A": 2.1}], "effective_polar_frequency_per_cm": 264, "ions'_part_of_the_permittivity_33": {"linear": 26.3, "between fields of ±1 MV/cm": 26.4}}}, "monoclinic (P2₁/c)": {"orientation": "It has its long axis (when stress-free) along the film's normal and its twofold axis in the film's plane.", "mean_static_permittivity": {"r²SCAN+rVV10": 16.9, "r²SCAN": 17.1, "PBEsol": 17.7, "LDA": 17.2}, "static_permittivity_normal_to_the_film": {"r²SCAN+rVV10": 14.7, "r²SCAN": 14.9, "PBEsol": 15.4, "LDA": 15.0}, "static_permittivity's_principal_values": {"r²SCAN+rVV10": [14.2, 17.8, 18.5], "r²SCAN": [14.4, 18.0, 18.8], "PBEsol": [14.9, 18.8, 19.4], "LDA": [14.5, 18.4, 18.8]}, "mean_optical_permittivity": {"r²SCAN+rVV10": 4.51, "r²SCAN": 4.48, "PBEsol": 4.88, "LDA": 4.91}, "gap_eV": {"r²SCAN+rVV10": 4.56, "r²SCAN": 4.59, "PBEsol": 3.97, "LDA": 3.93, "HSE06": 5.71}, "lattice_constants_A": {"r²SCAN+rVV10": [5.171, 4.948, 5.28], "r²SCAN": [5.191, 4.96, 5.306], "PBEsol": [5.167, 4.948, 5.288], "LDA": [5.115, 4.909, 5.238]}, "what_explains_them_in_r²SCAN+rVV10": {"angles_deg": [98.3, 90.4, 90.0], "volume_per_cation_site_A3": 33.42, "density_g_per_cm3": 9.964, "by_element": {"Al": {"coordination": 5.2, "bond_A": 1.923, "bader_charge_e": 2.59, "mean_born_charge_e": 3.33, "shift_against_O_pm_per_MV_per_cm": 0.8}, "Hf": {"coordination": 6.6, "bond_A": 2.111, "bader_charge_e": 2.71, "mean_born_charge_e": 5.08, "shift_against_O_pm_per_MV_per_cm": 0.39}, "O": {"coordination": 3.3, "bond_A": 2.099, "bader_charge_e": -1.37, "mean_born_charge_e": -2.53}}, "mean_stress_in_the_plane_GPa": -4.3, "vacancies'_and_guest_anions'_sites": [{"what": "anion vacancy", "bonded_sites": ["Al", "Hf", "Hf"], "nearest_dopant_A": 2.0}], "effective_polar_frequency_per_cm": 351, "ions'_part_of_the_permittivity_33": {"linear": 10.4, "between fields of ±1 MV/cm": 10.4}}}}, "changes": {"from": "HfO2 with Al on 6.25% of the cation sites and compensating vacancies on 1.56% of the O sites, as a (001) film at 0% biaxial strain", "the polar phase's static permittivity normal to the film": {"r²SCAN+rVV10": -0.6, "r²SCAN": 1.0, "PBEsol": -1.2, "LDA": -0.3, "methods_agree_on_the_sign": "no"}, "the polar phase's e33, in C/m²": {"r²SCAN+rVV10": 0.42, "r²SCAN": 0.13, "PBEsol": 0.53, "LDA": 0.46, "methods_agree_on_the_sign": "yes"}, "the polar phase's d33 with its plane clamped, in pm/V": {"r²SCAN+rVV10": 1.36, "r²SCAN": 0.13, "PBEsol": 1.86, "LDA": 1.26, "methods_agree_on_the_sign": "yes"}, "the tetragonal phase's static permittivity normal to the film, with its fourfold axis in the film's plane": {"r²SCAN+rVV10": -1.4, "r²SCAN": -1.3, "PBEsol": -1.4, "LDA": -1.1, "methods_agree_on_the_sign": "yes", "note": "In at least one method the other case's tetragonal cell is far from its pure phase."}, "the monoclinic phase's static permittivity normal to the film, with its long axis (when stress-free) along the film's normal and its twofold axis in the film's plane": {"r²SCAN+rVV10": 0.1, "r²SCAN": 0.0, "PBEsol": 0.1, "LDA": 0.3, "methods_agree_on_the_sign": "too close to tell"}}, "r²SCAN+rVV10_structure_of_the_polar_phase": {"cell_A": [[10.341, 0.0, 0.0], [0.0, 9.897, 0.0], [-0.072, -0.073, 10.124]], "fractional_positions": {"Al": "0.0027 0.9922 0.9941; 0.7828 0.5054 0.7308", "Hf": "0.9845 0.9926 0.4988; 0.0146 0.7610 0.7519; 0.0146 0.7654 0.2405; 0.9764 0.4914 0.9934; 0.9864 0.4942 0.4988; 0.0035 0.2536 0.7519; 0.0166 0.2552 0.2492; 0.7685 0.9894 0.7563; 0.7585 0.9889 0.2563; 0.7363 0.7511 0.9883; 0.7341 0.7588 0.5013; 0.7683 0.4900 0.2537; 0.7269 0.2725 0.9860; 0.7368 0.2669 0.5121; 0.4887 0.9878 0.0030; 0.4843 0.9915 0.5039; 0.5178 0.7505 0.7497; 0.5175 0.7537 0.2493; 0.4753 0.4893 0.0047; 0.4853 0.4904 0.5058; 0.5110 0.2589 0.7507; 0.5218 0.2588 0.2569; 0.2663 0.9894 0.7545; 0.2685 0.9907 0.2508; 0.2341 0.7591 0.0007; 0.2330 0.7597 0.4997; 0.2599 0.4909 0.7507; 0.2647 0.4884 0.2530; 0.2266 0.2530 0.0007; 0.2338 0.2594 0.5033", "O": "0.8683 0.8496 0.8696; 0.8833 0.8589 0.6212; 0.8642 0.8529 0.3687; 0.8915 0.9069 0.1126; 0.9312 0.5905 0.8131; 0.8165 0.5917 0.5688; 0.9363 0.5915 0.3167; 0.8177 0.5939 0.0790; 0.8475 0.3733 0.8630; 0.8851 0.3653 0.6258; 0.8694 0.3545 0.3751; 0.8775 0.3418 0.1172; 0.9182 0.1013 0.8663; 0.8269 0.1021 0.5926; 0.9272 0.0922 0.3235; 0.6178 0.8890 0.8742; 0.6342 0.8989 0.6260; 0.6171 0.8958 0.3748; 0.6420 0.8832 0.1243; 0.6856 0.6439 0.8133; 0.5638 0.6659 0.5651; 0.6835 0.6580 0.3217; 0.5641 0.6583 0.0654; 0.5954 0.3793 0.8895; 0.6401 0.4048 0.6418; 0.6203 0.3966 0.3830; 0.6296 0.3962 0.1301; 0.6759 0.1543 0.8236; 0.5683 0.1655 0.5716; 0.6865 0.1599 0.3340; 0.6054 0.1379 0.0886; 0.3685 0.8526 0.8772; 0.3827 0.8538 0.6274; 0.3683 0.8538 0.3761; 0.3888 0.8547 0.1256; 0.4299 0.5863 0.8206; 0.3147 0.5887 0.5688; 0.4339 0.5856 0.3197; 0.3089 0.5871 0.0734; 0.3525 0.3546 0.8762; 0.3815 0.3565 0.6273; 0.3704 0.3518 0.3788; 0.3818 0.3474 0.1279; 0.4316 0.0910 0.8289; 0.3193 0.0913 0.5758; 0.4366 0.0890 0.3224; 0.3257 0.0913 0.0721; 0.1131 0.9023 0.8817; 0.1328 0.8983 0.6264; 0.1158 0.8971 0.3745; 0.1419 0.8904 0.1267; 0.1819 0.6633 0.8200; 0.0665 0.6640 0.5693; 0.1811 0.6626 0.3158; 0.0581 0.6651 0.0615; 0.1048 0.3896 0.8736; 0.1306 0.3948 0.6253; 0.1196 0.3952 0.3750; 0.1278 0.3928 0.1233; 0.1751 0.1573 0.8195; 0.0665 0.1601 0.5734; 0.1832 0.1590 0.3237; 0.0644 0.1434 0.0765"}}, "notes_on_the_results": {"doubts": ["In every method the tetragonal cell has distorted with the cell's own period, and only 46 to 50% of the Hf and Zr that could have eight bonds keep them. That can halve its permittivity."]}, "run_times": ["one phase's search with PET-MAD, and its r²SCAN+rVV10 relaxations in our DFT code, 6 runs (95 atoms): 929 to 3,244 s each on 4 vCPUs (AMD EPYC).", "one phase's r²SCAN+rVV10 relaxations in our DFT code as a clamped film, with starts and steps from PET-MAD, 3 runs (95 atoms): 120 to 425 s each on 8 vCPUs (AMD EPYC).", "r²SCAN+rVV10 relaxations and responses to fields and strains, for 3 phases, in our DFT code (95 atoms): 3,719 s on 16 vCPUs (AMD EPYC).", "the phases relaxed again in r²SCAN, in our DFT code, with steps from PET-MAD (95 atoms): 232 s on 8 vCPUs (AMD EPYC).", "r²SCAN relaxations and responses to fields and strains, for 3 phases, in our DFT code (95 atoms): 1,976 s on 16 vCPUs (AMD EPYC).", "the phases relaxed again in PBEsol, in our DFT code, with steps from PET-MAD (95 atoms): 129 s on 8 vCPUs (AMD EPYC).", "PBEsol relaxations and responses to fields and strains, for 3 phases, in our DFT code (95 atoms): 4,030 s on 16 vCPUs (Intel Xeon).", "the phases relaxed again in LDA, in our DFT code, with steps from PET-MAD (95 atoms): 157 s on 8 vCPUs (AMD EPYC).", "LDA relaxations and responses to fields and strains, for 3 phases, in our DFT code (95 atoms): 1,743 s on 16 vCPUs (AMD EPYC).", "HSE06 single points in our DFT code, with a search for lower electronic states (95 atoms): 32 s on one H100."]}